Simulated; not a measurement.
{"formula": "Ti2CSe", "space_group": "R3m", "property": "Bader charges", "method": {"name": "r²SCAN, with Bader's analysis of the density", "program": "our DFT code", "known_error": "In our tests on over 100 crystals, our DFT code's and VASP's mean charges of an element differed by 0.01 e in the median, and by about 0.3 e at most, in perchlorates, where our DFT code's match a calculation with all the electrons."}, "notes": ["Sites are numbered by element in the order of the structure's list, and are given only where an element's atoms differ by 0.05 e or more.", "A Bader charge is not an oxidation state: in a salt it's usually smaller, and in an alloy it also counts how the atoms share the space.", "Our own script averages the atoms' charges, and gives any maximum of the density on a bond between two like atoms of a non-metal or metalloid to those atoms.", "Electrons between the atoms, as in an electride, count as an atom's unless the density has a maximum there."], "caution": "The crystal's structure or ground state is in some doubt; see the notes after the results.", "structure": {"cell": {"a": 3.242, "c": 17.683}, "sites": [["Ti", "3a", 0, 0, 0], ["Ti", "3a", 0, 0, 0.2084], ["C", "3a", 0, 0, 0.6005], ["Se", "3a", 0, 0, 0.7702]], "relaxed_in": "r²SCAN", "starting_structure": "a calculated one from the Alexandria database"}, "values": {"mean_charges_e": {"Ti": 1.59, "C": -2.04, "Se": -1.14}, "charges_of_unlike_sites_e": {"Ti1": 1.54, "Ti2": 1.64}, "mean_basin_volumes_Å3": {"Ti": 9.2, "C": 13.9, "Se": 21.3}}, "ground_state": {"method": "r²SCAN", "program": "our DFT code", "energy_above_hull_meV_per_atom": 46, "magnetic_order": "none"}, "notes_on_the_results": {"notes": ["The remaining notes are on the crystal's structure and ground state.", "The crystal lies 46 meV per atom above another structure of this formula, one built by analogy with a form of Ti₂CS, in space group P6_3/mmc."]}, "run_times": {"this_property": ["Our DFT code, r²SCAN single point with Bader charges (4 atoms, 4,000 k-points): 45 s on 4 vCPUs (Intel Xeon)."]}}